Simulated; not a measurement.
{"formula": "La21Mn8C12Bi7", "space_group": "Fm-3m", "property": "electric field gradients and quadrupole couplings", "method": {"name": "r²SCAN", "program": "dft", "known_error": "In our tests on 74 crystals, none a known magnet or with a U, 83 quadrupole couplings lay typically 10% from the measured ones, but small ones can be far off, and in four salts with nearly degenerate d orbitals Fe's Mössbauer splittings were mostly 1.6 to 3 times too large."}, "notes": ["The gradients are for atoms at rest. Vzz is the tensor's principal value of largest size. A coupling is the size of eQVzz/h, for the isotope's tabulated quadrupole moment Q (Stone, IAEA, INDC(NDS)-0833, 2021, and for Bi arXiv:2503.19488). A site's number counts its element's sites in the structure's order. The gradients are calculated with harder PAW data than usual, which can change the gradients at elements other than Bi by about a tenth.", "Spin–orbit coupling is left out, which can move the gradients at and beside Bi. In our tests it moved some heavy elements' by next to nothing, and Bi's in Bi₂Se₃ by over half.", "The remaining notes are on the crystal's structure and ground state.", "r²SCAN can give a metal moments that are too large, or that the real one lacks, and can choose the wrong order."], "caution": "Some of these results are doubtful; see the notes after them.", "structure": {"cell": {"a": 16.755}, "sites": [["La", "4a", 0, 0, 0], ["La", "32f", 0.1383, 0.1383, 0.1383], ["La", "48i", 0.5, 0.1713, 0.1713], ["Mn", "32f", 0.306, 0.306, 0.306], ["C", "48g", 0.1046, 0.25, 0.25], ["Bi", "4b", 0.5, 0.5, 0.5], ["Bi", "24e", 0.2066, 0, 0]], "relaxed_in": "r²SCAN", "starting_structure": "a measured one from the Crystallography Open Database"}, "values": {"sites": {"La1": {"Vzz_1e21_V_per_m2": -0.82, "asymmetry": 0.0, "isotope": "139La", "quadrupole_coupling_size_MHz": 4.06, "highest_NQR_line_MHz": 0.87}, "La2": {"Vzz_1e21_V_per_m2": -6.89, "asymmetry": 0.0, "isotope": "139La", "quadrupole_coupling_size_MHz": 34.3, "highest_NQR_line_MHz": 7.36}, "La3": {"Vzz_1e21_V_per_m2": 9.56, "asymmetry": 0.76, "isotope": "139La", "quadrupole_coupling_size_MHz": 47.6, "highest_NQR_line_MHz": 9.57}, "Mn": {"Vzz_1e21_V_per_m2": 5.7, "asymmetry": 0.0, "isotope": "55Mn", "quadrupole_coupling_size_MHz": 45.5, "highest_NQR_line_MHz": 13.7}, "C": {"Vzz_1e21_V_per_m2": 1.14, "asymmetry": 0.92}, "Bi1": {"Vzz_1e21_V_per_m2": 1.6, "asymmetry": 0.0, "Vzz_axis": "along ⟨111⟩", "isotope": "209Bi", "quadrupole_coupling_size_MHz": 16.4, "highest_NQR_line_MHz": 2.73}, "Bi2": {"Vzz_1e21_V_per_m2": 3.51, "asymmetry": 0.01, "Vzz_axis": "along ⟨100⟩ (towards a neighbouring La)", "isotope": "209Bi", "quadrupole_coupling_size_MHz": 35.8, "highest_NQR_line_MHz": 5.97}}}, "ground_state": {"method": "r²SCAN", "program": "dft", "energy_above_hull_meV_per_atom": 0, "magnetic_order": "antiferromagnetic"}, "notes_on_the_results": {"notes": ["By Löwdin's projections, Bi1's p orbital along the axis of Vzz holds 1.35 electrons, and the two across it 1.35 each on average; Bi2's p orbital along the axis of Vzz holds 1.31 electrons, and the two across it 1.31 each on average. These counts move charge from anions to cations, so they compare only between sites with like neighbours, and to about 0.03 electron. In our tests an imbalance of under 0.2 electron followed the gradient poorly.", "The structure's symmetry would allow no gradient at Bi1, but the magnetic order, or a distortion too slight to be shown, breaks that symmetry.", "At La1, La2, La3, Mn and C, a coarser mesh of k-points may change the gradient by up to a quarter, or by 0.04 × 10²¹ V/m² where it is small.", "The gradients are those of the magnetic state, whose order, uneven filling of the orbitals or slight distortion can give a site a gradient or an asymmetry that the structure's symmetry forbids. Where it makes a site's atoms differ, the largest is given. Vzz runs from −6.89 to −5.94 at La2, from +8.92 to +9.56 at La3, from +3.42 to +5.70 at Mn and from +1.05 to +1.14 at C. An NQR line leaves out the hyperfine field of that order, which would split it.", "Where the asymmetry is near 1, Vzz's sign and axis say little.", "The remaining notes are on the crystal's structure and ground state.", "In its magnetic order, a distortion shifts atoms by up to 0.09 Å, which is averaged out in the structure that is given."]}, "run_times": {"this_property": ["r²SCAN single point with electric field gradients, 2 runs (48 atoms, spin-polarised, 800 eV cutoff): 22 min (4×4×4 k-mesh) and 46 min (108 k-points) on 16 vCPUs (AMD EPYC).", "r²SCAN single point (48 atoms, 108 k-points, spin-polarised): 12 min on 16 vCPUs (AMD EPYC).", "Together these used 21 vCPU-hours."]}}